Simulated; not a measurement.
{"formula": "MoB2", "space_group": "R-3m", "property": "plasma frequency and Fermi velocity", "method": {"name": "r²SCAN", "program": "The DFT code and BoltzTraP2 26.3.1", "known_error": "In our tests on 28 metals, its plasma frequencies missed the measured ones by 13% in the median and were mostly too high, most of all in the magnets Fe and FeSn, at 1.7 and 2.6 times the measured."}, "notes": ["BoltzTraP2 interpolated the bands from 438 irreducible k-points. The sums over the Fermi surface are at 300 K, without spin–orbit coupling. The plasma frequency is Drude's, unscreened. All electrons are taken to have one mean free path λ, which isn't calculated. Correlations that make electrons heavier are left out."], "values": {"plasma_frequency_eV": 6.27, "rms_fermi_velocity_1e5_m_per_s": 6.76, "resistivity_times_mean_free_path_1e-16_ohm_m2": 8.89, "lowest_plasma_frequency_eV": 5.55, "highest_plasma_frequency_eV": 7.52, "resistivity_times_mean_free_path_along_best_axis_1e-16_ohm_m2": 6.87, "resistivity_times_mean_free_path_along_worst_axis_1e-16_ohm_m2": 10.4}, "structure": {"cell": {"a": 3.014, "c": 20.861}, "sites": [["Mo", "6c", 0, 0, 0.0755], ["B", "6c", 0, 0, 0.1816], ["B", "6c", 0, 0, 0.3322]], "relaxed_in": "r²SCAN", "starting_structure": "a calculated one from the Materials Project"}, "ground_state": {"method": "r²SCAN", "program": "dft", "energy_above_hull_meV_per_atom": 0, "magnetic_order": "none"}, "notes_on_the_results": {"notes": ["The plasma frequency is 5.55 eV in the ab plane and 7.52 along c, with a root mean square of 6.27.", "The resistivity times λ is 10.4 × 10⁻¹⁶ Ω m² in the ab plane and 6.87 along c, with a harmonic mean of 8.89."]}, "run_times": {"this_property": ["r²SCAN single point with band energies, 3 runs (6 atoms, 1,024 k-points): from 3 s (bands at 144 k-points) to 11 s (bands at 438 k-points) on 4 vCPUs (AMD EPYC), summing to 18 s.", "BoltzTraP2, band interpolation and Boltzmann transport, 2 runs (6 atoms, 3 bands): 10 s (144 irreducible k-points) and 10 s (438 irreducible k-points) on 4 vCPUs (AMD EPYC).", "Together these used 2.5 vCPU-minutes."]}}